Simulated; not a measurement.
{"formula": "Ti3VC2As2", "space_group": "P3m1", "property": "optical response and colour of a metal", "method": {"name": "r²SCAN", "program": "dft", "known_error": "In our tests on 21 metals, its reflectance near 633 nm missed the measured one by 4 percentage points in the median, but by 19 to 28 in copper, TiN and AuAl₂, and in an earlier test by 38 in VN."}, "notes": ["The spectrum is that of independent particles, without local fields or spin–orbit coupling. The free electrons' damping isn't calculated, but taken as 0.1 eV. The transitions between bands are smeared by 0.1 eV, and their lifetimes, which would smooth peaks and dips, are left out.", "A reflectance is a flat surface's at normal incidence, and the colour is that of its mirror reflection in daylight. They and ε are means over polarisations. The film is free-standing and has that mean ε, and the sunlight is AM1.5G. The sphere is far smaller than the wavelength, and a value for a range is a mean over photon energy. The dip is the lowest clear local minimum from 390 to 750 nm, and its place is only rough.", "The lowest plasmon is taken as the first energy at which ε₁ rises through zero with an ε₂ under 2, or under 5 if that zero is sharp. The strongest peak of energy loss can lie far higher. Over 8 eV ε₁ often grazes zero, so the plasmon can be many eV wide, and another zero could have counted. Its energy hasn't been tested against measurement."], "structure": {"cell": {"a": 3.178, "c": 11.754}, "sites": [["Ti", "1a", 0, 0, 0], ["Ti", "1a", 0, 0, 0.3168], ["Ti", "1b", "1/3", "2/3", 0.5109], ["V", "1b", "1/3", "2/3", 0.8175], ["C", "1c", "2/3", "1/3", 0.4136], ["C", "1c", "2/3", "1/3", 0.9053], ["As", "1a", 0, 0, 0.6701], ["As", "1b", "1/3", "2/3", 0.1593]], "relaxed_in": "r²SCAN", "starting_structure": "a calculated one from the Open Quantum Materials Database"}, "values": {"unscreened_plasma_energy_of_free_electrons_eV": 3.01, "least_unscreened_plasma_energy_over_polarisations_eV": 2.95, "polarisation_of_plasmon_and_onset": "none, as they are those of the mean ε", "lowest_plasmon_eV": 20.92, "interband_onset_eV": null, "reflectance_percent": {"450 nm": 42, "550 nm": 46, "633 nm": 52, "650 nm": 52}, "permittivity_at_633_nm": {"ε1": 0.47, "ε2": 18}, "dip_in_reflectance": {"wavelength_nm": 450, "reflectance_percent": 42}, "interband_ε2": {"0.5 eV": 62, "0.75 eV": 44, "1 eV": 36, "1.25 eV": 31, "1.5 eV": 25, "2 eV": 18, "3 eV": 15, "5 eV": 12}, "colour_CIELAB": {"L*": 74, "a*": 4, "b*": 4, "C*": 6}, "sunlight_absorbed_by_an_opaque_piece_percent": 46, "daylight_through_a_10_nm_film_percent": 30, "width_of_hyperbolic_range_eV": 0.0, "absorption_of_a_small_sphere_in_water_um2_per_um3": {"400 to 700 nm": 14, "700 to 1350 nm": 5.2}, "mean_interband_ε2_from_800_to_2500_nm": 37}, "ground_state": {"method": "r²SCAN", "program": "dft", "energy_above_hull_meV_per_atom": 7, "magnetic_order": "none"}, "notes_on_the_results": {"notes": ["The free electrons' plasma energy is 3.01 eV (3.0 across c and 3.1 along c). The mean ε₁ first rises through zero at 0.80 eV, but with an ε₂ of 44 that is too damped to count as a plasmon. The lowest zero that is sharp, or has little loss, is the plasmon at 20.92 eV.", "Up to 8 eV, the mean ε₂ of the transitions between bands has a local peak of 17 at 3.4 eV. It is already over 1 at 0.3 eV, the lowest energy that is looked at, so no onset is given. A clear window, in which it stays under 1 just above the plasmon, is looked for only where the plasmon lies under 5 eV.", "At 633 nm, by axis, ε is 2.1 + 17i across c and −2.9 + 21i along c. Depending on the polarisation, it reflects 49% across c and 57% along c, a contrast of 8 points.", "The absorption of a small sphere of it in water has no strong, clear peak between 0.5 and 5 eV, but rises to 45 μm² per μm³ by 5 eV. The sphere's plasmon needs ε₁ near −3.5 and a small ε₂.", "From 3.92 eV to 5.25 eV, ε₁ is negative for one polarisation and positive for another, and that is the widest of several such stretches. But to count as hyperbolic it has to be larger in size than ε₂ in both, and no such range is 0.05 eV wide. Within that stretch it comes nearest at 4.85 eV, where ε is −1.9 + 12i across c and 2.0 + 14i along c."]}, "run_times": {"this_property": ["r²SCAN single point with independent-particle optics (8 atoms, 784 k-points, 97 bands, k·p interpolation between the k-points): 65 s on 4 vCPUs (AMD EPYC)."]}}